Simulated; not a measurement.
{"formula": "ThOs2Si2", "space_group": "I4/mmm", "property": "relaxed structure and formation energy", "method": {"name": "r²SCAN", "program": "our DFT code", "known_error": "On alloys and other crystals with few anions or none in our tests, it missed measured formation enthalpies by 0.05 eV per atom and volumes by 1.5% on average. Its competing phases and elements may have used one too. Put on one zero, their energies agreed within 0.13 meV per atom in nine of ten, but about one magnetic run in fifty ended in another state."}, "notes": ["A learned potential took the relaxation's first steps, and DFT finished it. No distortion of lower symmetry was looked for, except any that an order of spins or orbitals brings, so the crystal may be unstable against one.", "The values with spin–orbit coupling rest on a further run, with no atom moved. All the others leave it out. In our tests on ThN and ThTe, the coupling raised the formation energy by 0.01 eV per atom in our DFT code, but by 0.06 and 0.03 in VASP.", "The hull is built from a list of measured and predicted phases of these elements, in the same method. Most of those were relaxed by a learned potential and then loosely by DFT, which in a few left the potential's cell as it was.", "In our tests the cohesive energies of 22 transition metals missed by 0.4 eV per atom on average, and a compound carries its elements' errors in proportion.", "In our tests the cohesive energies of Th to Cm missed by up to 1 eV per atom.", "The states at the Fermi level are averaged over about 0.1 eV.", "The formation energy is relative to fcc Th, hcp Os and diamond Si.", "Our list of phases has no other structure of this formula, so none was compared.", "Thorium has no stable isotope, so this crystal is radioactive."], "values": {"formation_energy_eV_per_atom": -0.826, "energy_above_hull_meV_per_atom": 0, "cohesive_energy_eV_per_atom": 7.13, "band_gap_eV": 0.0, "states_at_fermi_level_per_eV_per_atom": 0.49, "unenhanced_sommerfeld_coefficient_mJ_per_K2_per_mol_of_atoms": 1.16, "density_g_per_cm3": 12.75, "volume_Å3_per_atom": 17.42, "magnetic_order": "none", "formation_energy_with_spin_orbit_eV_per_atom": -0.818, "band_gap_with_spin_orbit_eV": 0.0, "states_at_fermi_level_with_spin_orbit_per_eV_per_atom": 0.5, "dimensions_of_bonding": 3, "is_polar": false, "nearest_neighbours_Å": {"Os–Si": 2.4, "Th–Os": 3.23}, "neighbours": {"Th": "8 Os at 3.23 Å and 8 Si at 3.25 Å [2 more Si at 3.59 Å]", "Os": "4 Si at 2.40 Å, 4 Os at 2.99 Å and 4 Th at 3.23 Å", "Si": "4 Os at 2.40 Å, 1 Si at 2.58 Å and 4 Th at 3.25 Å [1 more Th at 3.59 Å]"}, "lowest_mixture_of_other_formulas": [{"formula": "Th2Os3Si5", "space_group": "C2/c", "share_of_atoms": 0.5, "formation_energy_eV_per_atom": -0.799, "structure_is_by_analogy": true}, {"formula": "ThOs4Si2", "space_group": "Pnnm", "share_of_atoms": 0.35, "formation_energy_eV_per_atom": -0.499, "structure_is_by_analogy": true}, {"formula": "ThOsSi", "space_group": "P4/nmm", "share_of_atoms": 0.15, "formation_energy_eV_per_atom": -0.737, "structure_is_by_analogy": true}], "energy_above_that_mixture_meV_per_atom": -141}, "structure": {"cell": {"a": 4.224, "c": 9.762}, "sites": [["Th", "2a", 0, 0, 0], ["Os", "4d", 0, 0.5, 0.25], ["Si", "4e", 0, 0, 0.3677]], "relaxed_in": "r²SCAN", "before_relaxation": {"source": "a calculated one from the Materials Project", "space_group": "I4/mmm", "cell": {"a": 4.228, "c": 9.748}, "sites": [["Th", "2a", 0, 0, 0], ["Os", "4d", 0, 0.5, 0.25], ["Si", "4e", 0, 0, 0.368]]}}, "measured": ["Measured at an unlisted temperature: a = 4.190 Å and c = 9.810 Å (Hiebl et al., Solid State Communications 48, 211, 1983; COD 1538228). The relaxed volume is 1.1% larger. Only the cell is compared, since that entry's coordinates are uncertain."], "notes_on_the_results": {"notes": ["The relaxed crystal is itself among the listed phases, one from the Materials Project, and the Materials Project or the COD lists a sample in its space group.", "No lower state came from starting with parallel or opposed spins."]}, "run_times": {"relaxation_and_ground_state": ["Our DFT code, r²SCAN single point, 11 runs: from 4 s (5 atoms, 400 k-points, light settings) to 14 s (10 atoms, 196 k-points, spin-polarised, light settings) on 4 vCPUs (AMD EPYC), summing to 81 s.", "Our DFT code, r²SCAN single point (10 atoms, 256 k-points, spin-polarised, light settings): 7 s on 16 vCPUs (AMD EPYC).", "Our DFT code, r²SCAN relaxation (5 atoms, 512 k-points, 6 steps): 12 s on 4 vCPUs (AMD EPYC).", "Our DFT code, r²SCAN single point with band energies (5 atoms, 512 k-points, bands at 284 k-points): 14 s on 4 vCPUs (AMD EPYC).", "Our DFT code, r²SCAN single point with density of states (5 atoms, 243 k-points, 1,944-point k-mesh for the density of states): 9 s on 4 vCPUs (AMD EPYC).", "Our DFT code, r²SCAN+SOC single point with density of states (5 atoms, 243 k-points, 1,944-point k-mesh for the density of states): 11 s on 16 vCPUs (AMD EPYC).", "Together these used 13 vCPU-minutes."]}}